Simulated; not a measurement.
{"formula": "Hf2Co2Ni5", "space_group": "C2/m", "property": "altermagnetism and spin splitting", "method": {"name": "r²SCAN", "program": "dft", "known_error": "Its classing of a given order agreed with a second analysis for all 137 antiferromagnets in our tests, so it is as sure as the calculated order and structure."}, "notes": ["The values leave out spin–orbit coupling.", "The remaining notes are on the crystal's structure and ground state.", "r²SCAN puts the magnetic metals Cr, Fe and Co too low in energy beside many of their compounds, so one that has been made can seem unstable, most of all where that element is among its competing phases.", "r²SCAN can give a metal moments that are too large, or that the real one lacks, and can choose the wrong order."], "caution": "The crystal's structure or ground state is in some doubt; see the notes after the results.", "structure": {"cell": {"a": 4.6, "b": 8.156, "c": 6.283, "beta": 106.4}, "sites": [["Hf", "4i", 0.3911, 0, 0.7295], ["Co", "4e", 0.25, 0.25, 0], ["Ni", "2a", 0, 0, 0], ["Ni", "8j", 0.1339, 0.1645, 0.3462]], "relaxed_in": "r²SCAN", "starting_structure": "a calculated one, made by putting other elements into a structure from the Materials Project or the Crystallography Open Database and relaxing it with the learned potential PET-OMat"}, "values": {"is_altermagnet": false, "largest_spin_moment_within_a_sphere_μB": 1.62, "best_other_order_less_best_altermagnet_meV_per_magnetic_atom": -135}, "ground_state": {"method": "r²SCAN", "program": "dft", "energy_above_hull_meV_per_atom": 43, "magnetic_order": "antiferromagnetic", "kind_of_order_is_decided_in_this_method": false}, "notes_on_the_results": {"notes": ["In the calculated order, spins are parallel out to 4.68 Å, and opposed in all of the Co–Co pairs at 6.05 Å and in none of the Co–Ni1 pairs at 6.10 Å. An element's sites are numbered as they come in the structure. The real crystal's pattern can be another.", "It isn't an altermagnet, since a translation takes one spin's atoms to the other's, which makes the two spins' bands the same at every k-point. Of the orders that were searched, the best altermagnet lies 135 meV per magnetic atom higher. That compares the best order of each sort on the structure and k-points of the search's rougher runs, and so leaves out what each gains by relaxing.", "The remaining notes are on the crystal's structure and ground state.", "The magnetic order is undecided, since the lowest states are too close to rank with confidence."]}}